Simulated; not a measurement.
{"formula": "CoRuGa2", "space_group": "P4/mmm", "property": "Mössbauer parameters", "of": {"nucleus": "99Ru"}, "method": {"name": "r²SCAN", "program": "dft", "known_error": "In our tests its isomer shifts missed 11 measured ones by 0.06 mm/s on average, of a range of 1.9."}, "notes": ["The parameters are for atoms at rest. Velocities are for the γ ray of 89.4 keV. The coupling is eQVzz, for the excited level's tabulated quadrupole moment Q of +231 mb (Stone, IAEA, INDC(NDS)-0833, 2021).", "The hyperfine field rests on the calculated magnetic order, leaves out its orbital and dipolar parts, which can be as large, and isn't given as a value. In our tests on two oxides, with parallel spins, it was 0.9 and 2.9 times the measured one.", "The isomer shift is against Ru metal, from the density at the nucleus by a straight line that is fitted to the measured shifts of 11 sites. Four of those are complex ions, which we calculated in salts of our own choice. We haven't compared this nucleus's calculated couplings with measured ones.", "The gradients are those of the magnetic state, whose order, uneven filling of the orbitals or slight distortion can give a site a gradient or an asymmetry that the structure's symmetry forbids.", "The remaining notes are on the crystal's structure and ground state.", "r²SCAN puts the magnetic metals Cr, Fe and Co too low in energy beside many of their compounds, so one that has been made can seem unstable, most of all where that element is among its competing phases.", "r²SCAN can give a metal moments that are too large, or that the real one lacks, and can choose the wrong order."], "caution": "Some of these results are doubtful; see the notes after them.", "values": {"sites": {"Ru": {"isomer_shift_mm_per_s": -0.56, "quadrupole_coupling_mm_per_s": -0.14, "Vzz_1e21_V_per_m2": -1.79, "asymmetry": 0.63, "Vzz_axis": "at right angles to c", "contact_hyperfine_field_T": null}}}, "structure": {"cell": {"a": 2.959, "c": 5.787}, "sites": [["Co", "1a", 0, 0, 0], ["Ru", "1b", 0, 0, 0.5], ["Ga", "2h", 0.5, 0.5, 0.2416]], "relaxed_in": "r²SCAN", "starting_structure": "a calculated one from the Open Quantum Materials Database"}, "ground_state": {"method": "r²SCAN", "program": "dft", "energy_above_hull_meV_per_atom": 74, "magnetic_order": "antiferromagnetic"}, "notes_on_the_results": {"notes": ["At Ru, a coarser mesh of k-points changes the quadrupole coupling by 0.01 mm/s.", "At Ru the calculation gives a contact hyperfine field of zero.", "By Löwdin's projections, Ru's d orbitals hold 7.57 electrons, and dxy + dx²−y² − (dxz + dyz)/2 − dz² is +0.01, with z along the axis of Vzz. These counts move charge from anions to cations, so they compare only between sites with like neighbours, and to about 0.03 electron. A positive imbalance makes Vzz more positive, but uneven p orbitals, which aren't counted, often outweigh it.", "The remaining notes are on the crystal's structure and ground state.", "Another structure of this formula, one from the Materials Project in space group Fm-3m, lies 12 meV per atom below the crystal.", "In its magnetic order, a distortion strains the crystal by up to 0.9%, which is averaged out in the structure that is given."]}, "run_times": {"this_property": ["r²SCAN single point with electric field gradients, 2 runs (8 atoms, spin-polarised): 69 s (1,792 k-points) and 1.9 min (3,800 k-points) on 16 vCPUs (AMD EPYC).", "r²SCAN single point (8 atoms, 864 k-points, spin-polarised): 45 s on 16 vCPUs (AMD EPYC).", "Together these used 61 vCPU-minutes."]}}